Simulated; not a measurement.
{"formula": "Y3AlSi3", "space_group": "Cmcm", "property": "electric field gradients and quadrupole couplings", "method": {"name": "r²SCAN", "program": "dft", "known_error": "In our tests on 74 crystals, 83 quadrupole couplings of various elements lay typically 10% from the measured ones, and within 25% four times in five, though small ones can be far off."}, "notes": ["The gradients are for atoms at rest. Vzz is the tensor's principal value of largest size. A coupling is the size of eQVzz/h, for the isotope's tabulated quadrupole moment Q (Stone, IAEA, INDC(NDS)-0833, 2021). A site's number counts its element's sites in the structure's order."], "caution": "Some of these results are doubtful; see the notes after them.", "structure": {"cell": {"a": 4.123, "b": 10.492, "c": 13.435}, "sites": [["Y", "4c", 0, 0.0075, 0.25], ["Y", "8f", 0, 0.2971, 0.101], ["Al", "4a", 0, 0, 0], ["Si", "4c", 0, 0.724, 0.25], ["Si", "8f", 0, 0.4124, 0.6036]], "relaxed_in": "r²SCAN", "starting_structure": "a guess, made by putting other elements into another crystal's structure, and relaxing or resizing it with learned potentials"}, "values": {"sites": {"Y1": {"Vzz_1e21_V_per_m2": -2.16, "asymmetry": 0.62}, "Y2": {"Vzz_1e21_V_per_m2": 1.86, "asymmetry": 0.71}, "Al": {"Vzz_1e21_V_per_m2": -1.78, "asymmetry": 0.23, "Vzz_axis": "at 88° to its shortest bond (to Si)", "isotope": "27Al", "quadrupole_coupling_size_MHz": 6.33, "highest_NQR_line_MHz": 1.88}, "Si1": {"Vzz_1e21_V_per_m2": -2.8, "asymmetry": 0.98}, "Si2": {"Vzz_1e21_V_per_m2": 3.27, "asymmetry": 0.93}}}, "ground_state": {"method": "r²SCAN", "program": "dft", "energy_above_hull_meV_per_atom": 0, "magnetic_order": "none"}, "notes_on_the_results": {"notes": ["By Löwdin's projections, Al's p orbital along the axis of Vzz holds 0.94 electrons, and the two across it 0.67 each on average. These counts move charge from anions to cations, so they compare only between sites with like neighbours, and to about 0.03 electron. In our tests such counts followed large changes of a gradient, but not always those of about 10%.", "At Y1, Y2, Si1 and Si2, a coarser mesh of k-points may change the gradient by up to a quarter, or by 0.04 × 10²¹ V/m² where it is small.", "Where the asymmetry is near 1, Vzz's sign and axis say little."]}, "run_times": {"this_property": ["r²SCAN single point with electric field gradients, 2 runs (14 atoms): 8 s (324 k-points) and 12 s (648 k-points) on 16 vCPUs (AMD EPYC).", "r²SCAN single point (14 atoms, 324 k-points): 14 s on 16 vCPUs (AMD EPYC).", "Together these used 9.1 vCPU-minutes."]}}